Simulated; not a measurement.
{"formula": "SrCoNiAs2", "space_group": "I-4m2", "property": "magnetic moments under pressure", "method": {"name": "r²SCAN, from cells of slightly less and more volume with the shape and atoms relaxed, at 0 K", "program": "dft", "known_error": "In our tests of r²SCAN on three strongly magnetic metals, the net moment's fall with pressure was within 12% of the measured one in two of them, but three times too small in YFe₂, and in 29 crystals whose d ln m/d ln V was 1 or more, another meta-GGA found no magnetic order in half, and typically differed by a factor of two in the rest."}, "notes": ["The remaining notes are on the crystal's structure and ground state.", "r²SCAN can give a metal moments that are too large, or that the real one lacks, and can choose the wrong order."], "caution": "The crystal's structure or ground state is in some doubt; see the notes after the results.", "structure": {"cell": {"a": 3.988, "c": 11.492}, "sites": [["Sr", "2a", 0, 0, 0], ["Co", "2c", 0, 0.5, 0.25], ["Ni", "2d", 0, 0.5, 0.75], ["As", "4e", 0, 0, 0.3569]], "relaxed_in": "r²SCAN", "starting_structure": "a calculated one from the Alexandria database"}, "values": {"log_moment_slope_with_log_volume": 0.29, "hydrostatic_bulk_modulus_GPa": 68.6}, "ground_state": {"method": "r²SCAN", "program": "dft", "energy_above_hull_meV_per_atom": 0, "magnetic_order": "ferromagnetic", "kind_of_order_is_decided_in_this_method": false}, "notes_on_the_results": {"notes": ["With 2% less and more volume (steps of 0.02 in ln V), and the shape and atoms relaxed, in the same magnetic order, the pressure changes by +1.42 and −1.33 GPa, which is a bulk modulus of 68.6 GPa. Each 1% of volume changes a by 0.14% and c by 0.72%.", "The integral of the spin density's size, which is 0.39 μB per atom, changes by −0.61% when squeezed and by +0.57% when stretched, so d ln m/d ln V is 0.29. The net moment changes by −0.014 and +0.011 μB per formula unit.", "The remaining notes are on the crystal's structure and ground state.", "The magnetic order is undecided, since the lowest states are too close to rank with confidence."]}, "run_times": {"this_property": ["r²SCAN relaxation in a fixed cell, 5 runs (5 atoms, 972 k-points, spin-polarised): from 14 s (1 step) to 51 s (3 steps) on 16 vCPUs, summing to 2.0 min."]}}